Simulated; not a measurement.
{"step": "CoCl2* + Si(CH3)3* → CoCl* + SiCl(CH3)3*", "face": "Co(0001)", "about": "Part of a network of reactions for the thermal atomic layer deposition of Co on itself. The slab was cut from the crystal at rev-vdW-DF2's lattice (a = 2.478, c = 4.003 Å), and is 6.0 Å thick, with its lowest 50% of atoms held. It's a magnet in rev-vdW-DF2, with up to 1.7 μB on an atom, and the learned potentials that proposed its structures take no spin. In rev-vdW-DF2's tests of this slab with Cl, CO and an adatom, a finer k-mesh than the energies' moved an energy of adsorption by up to 0.02 eV (1.2%), a wider cell (where the site was the same) by 0.01 eV (0.7%), and more held layers by 0.02 eV (0.9%), where the percentages are of those energies' mean size. r²SCAN+rVV10 makes the clean slab a stronger magnet than rev-vdW-DF2 does (1.80 μB an atom against 1.67), and can stand apart on it: counted from CH₄ and H₂, it puts a C atom 0.67 eV higher, against at most 0.13 on the pure metals without spin.", "method": "Plane-wave PAW DFT in our DFT code. rev-vdW-DF2 made the structures and vibrations, from starts that learned potentials proposed, and r²SCAN+rVV10, optB88-vdW and RPBE are single points on those structures. optB88-vdW is close kin to rev-vdW-DF2, so their agreement shows little, and RPBE has no dispersion, so it binds large fragments too weakly. A star marks what is adsorbed. Each fragment is alone in its cell on a clean face, where a film that grows is crowded and rough. Energies are electronic, with no zero-point energy unless they say so. The slab is Co64, with its lowest 32 atoms held, in a cell of 0.85 nm² by 25 Å, with a dipole correction. Its k-mesh is 2×2 shifted for structures and 3×3 shifted for energies, which are extrapolated from a Gaussian smearing of 0.2 eV. Each energy had a search for lower electronic states. rev-vdW-DF2's also tested for a magnet, and the other methods have spin only where it found one. Wavenumbers are with the slab held still, so by the reduced mass the stretch of a bond to one of its atoms is too low, by up to about half where that atom is much the lighter. Reactants and products are each at their lowest found, and apart, from runs that aren't among those timed here. For a metal complex that any cycle doses, a whole silane, H2, O2, O3 and N2O, that is only among the forms in which it lands from the gas. Atoms count as bonded within 1.22 times the sum of their covalent radii plus 0.1 Å, and hollows of different stacking aren't told apart.", "search": "The learned potential PET-MAD began 36 scans and 80 guesses with the bonds half made, and refined the lowest. Another learned potential climbed from 32 copies of the lowest tops. DFT tried 1 of the lowest paths, and a lower one may exist. Moves between sites and conformers are taken to be faster than the step. One calculator jumped between all these structures, which is the likely cause of any warning on its trajectory's energy.", "known_errors": ["Against 15 barriers of small molecules on Ru, Rh, Ir and NiAl, derived from measurements (three are those of functionals that match molecular beams, one of them RPBE), the mean absolute error was 0.41 eV (46% of the mean size) in rev-vdW-DF2, 0.50 (55%) in r²SCAN+rVV10, 0.35 (39%) in optB88-vdW and 0.16 (18%) in RPBE. On average rev-vdW-DF2 put the 7 from the gas 0.56 eV (77%) too low, the 5 splittings on the surface 0.29 eV (31%) too low and the 3 recombinations 0.28 eV (22%) too high. In rev-vdW-DF2, 29 differences between them of over 0.2 eV (0.87 on average) were 58% off, and 86% had the right sign. So rev-vdW-DF2 missed our pass mark (0.2 eV and 25%, with differences under 50% off and 85% right in sign). RPBE met it. Trends between faces are barely tested. No measured case had a halogen, a precursor or a large ligand, or was on Mo or a silicide.", "In all 26 whole reactions that were checked against tabulated enthalpies (of metal halides, carbonyls and RuO₄), all four methods put the way from the gaseous precursor to the film too far uphill, by a mean 1.6 to 1.9 eV a molecule (47% to 57% of the mean size). Their spread doesn't show this error, and how it's shared among the steps is unknown.", "A random 162 steps were searched again on PET-MAD alone, about three times as hard and from another seed. In rev-vdW-DF2 its top was over 0.1 eV lower (about 14% of a typical barrier) in 24, and that much higher in 11. Only 10 of the lower ones were converged saddles that lead to the products, and those were at most 0.5 eV lower.", "As a test of the program alone, VASP made r²SCAN+rVV10 single points on the same structures for 1099 steps of smaller fragments without spin. Its barriers differed from our DFT code's by a mean 0.004 eV (0.6% of their mean size), and by at most 0.03."], "outcome": "The top is a saddle that was converged on DFT's forces, with a negative curvature along its mode. DFT relaxations from its two sides gave the structures before and after it. Those could stop at 0.05 eV/Å, so either may be a shelf and no true minimum. It's the highest point of a path of several stages, not all of which DFT followed.", "top_above_the_reactants_eV": {"rev-vdW-DF2": 1.49, "r²SCAN+rVV10": 1.74, "optB88-vdW": 1.42, "RPBE": 1.43, "range": "0.32 eV, 21% of their mean size (0.32 eV without RPBE)"}, "reaction_energy_eV": {"rev-vdW-DF2": 0.84, "r²SCAN+rVV10": 0.84, "optB88-vdW": 0.73, "RPBE": 0.07, "range": "0.77 eV, 124% of their mean size (0.11 eV without RPBE)", "signs": "agree"}, "rates": {"about": "By transition-state theory, at kT/h over the highest in free energy of the top and the two sides, with no tunnelling, diffusion or count of equivalent paths. Where two fragments meet, a constant is per site, and is to be multiplied by both coverages. The adsorbate's atoms vibrate harmonically on a rigid slab, with imaginary modes and those under 50 cm⁻¹ raised to that, which understates the entropy of what is loosely bound.", "°C": [200, 300, 400], "forward": {"rev-vdW-DF2_zero_point_change_to_the_top_eV": 0.0, "rev-vdW-DF2_prefactor_over_the_top_at_300_°C_per_s": "1.4e+12", "log10_rate_constant_per_s": {"rev-vdW-DF2": [-3.8, -1.0, 0.9], "r²SCAN+rVV10": [-6.5, -3.2, -0.9], "optB88-vdW": [-3.0, -0.4, 1.5], "RPBE": [-3.1, -0.5, 1.4], "range": [3.5, 2.8, 2.4], "range_without_RPBE": [3.5, 2.8, 2.4]}}, "backward": {"rev-vdW-DF2_zero_point_change_to_the_top_eV": -0.02, "rev-vdW-DF2_prefactor_over_the_top_at_300_°C_per_s": "3.8e+11", "log10_rate_constant_per_s": {"rev-vdW-DF2": [4.8, 6.0, 6.8], "r²SCAN+rVV10": [2.2, 3.8, 5.0], "optB88-vdW": [4.5, 5.7, 6.6], "RPBE": [-2.7, -0.2, 1.6], "range": [7.5, 6.2, 5.2], "range_without_RPBE": [2.6, 2.2, 1.8]}}}, "in_rev-vdW-DF2": {"apart": {"CoCl2*": "Co to 4 Co; Cl to 1 Co (×2)", "Si(CH3)3*": "Si to 3 Co", "CoCl*": "Co to 3 Co", "SiCl(CH3)3*": "Cl to 1 Co"}, "along_the_path": {"before": {"eV_against_the_top_on_the_structures_mesh": -1.49, "parting_Co1–Cl2_Å": 2.17, "forming_Cl2–Si8_Å": 4.32, "bonded": "Co to 4 Co; Cl to 1 Co (×2); Si to 1 Co"}, "top": {"eV_against_the_top_on_the_structures_mesh": 0.0, "parting_Co1–Cl2_Å": 2.22, "forming_Cl2–Si8_Å": 2.67, "bonded": "Co to 4 Co; Cl to 1 Co (×2)"}, "after": {"eV_against_the_top_on_the_structures_mesh": -0.9, "parting_Co1–Cl2_Å": 2.4, "forming_Cl2–Si8_Å": 2.17, "bonded": "Co to 4 Co; Cl to 1 Co"}}, "at_the_top": {"bonds_to_the_slab_Å": {"Co1–Co(s)": [2.24, 2.27, 2.71, 2.74], "Cl2–Co(s)": [2.32], "Cl3–Co(s)": [2.38]}, "own_bonds_Å": {"Co1–Cl2": 2.22, "Co1–Cl3": 2.18, "Cl2–Si8": 2.67, "C4–Si8": 1.87, "Si8–C9": 1.88, "Si8–C13": 1.88}, "bader_charge_e": -0.29, "bader_charges_e": {"Co1": 0.42, "Cl2": -0.57, "Cl3": -0.55, "C4": -0.74, "Si8": 2.38, "C9": -0.7, "C13": -0.73}, "work_function_eV": {"clean": 5.21, "with_it": 4.08}, "d_band_centre_of_the_bonded_atoms_when_clean_eV": -1.39, "moment_of_the_cell_μB": {"clean": 106.89, "with_it": 107.97}, "largest_move_of_a_slab_atom_Å": 0.16, "wavenumbers_cm-1": "129i 45 48 58 66 80 90 119 125 138 143 148 172 189 198 206 209 223 245 276 326 586 654 671 677 721 743 799 827 848 1206 1227 1239 1359 1373 1375 1389 1401 1412 2887 2911 2929 2975 2990 3005 3014 3019 3038", "structure_Å": "Co1 0.00 0.00 1.80; Cl2 1.95 -0.87 2.40; Cl3 -1.85 0.90 2.52; C4 1.26 -4.21 3.42; H5 1.15 -4.59 4.46; H6 1.28 -5.07 2.74; H7 0.37 -3.61 3.19; Si8 2.83 -3.22 3.33; C9 3.07 -2.18 4.88; H10 2.16 -1.65 5.18; H11 3.88 -1.44 4.75; H12 3.37 -2.86 5.69; C13 4.41 -4.22 3.17; H14 4.33 -5.03 2.44; H15 4.60 -4.66 4.17; H16 5.28 -3.59 2.91; Co(s) -1.88 1.13 0.16; Co(s) -0.68 -1.09 -0.03; Co(s) 0.63 1.20 -0.02; Co(s) 1.84 -1.01 0.09"}}, "notes": ["SiCl(CH3)3* is taken as it lands from the gas, with no full bond from its Si to the slab. A form with one may be much lower, and may be the one in which it lands on another face."], "run_times": ["a search for a fragment's poses with the learned potential PET-MAD (67 atoms): 636 s on 16 vCPUs (Intel Xeon).", "a search for a step's saddles with the learned potential PET-MAD (80 atoms): 4,552 s on 16 vCPUs (Intel Xeon).", "rev-vdW-DF2 search for a saddle and its ends in our DFT code, with the learned potential PET-MAD choosing the steps (80 atoms): 3,342 s on 16 vCPUs (Intel Xeon).", "rev-vdW-DF2 relaxation of a slab in our DFT code (64 atoms): 82 s on 16 vCPUs (Intel Xeon).", "rev-vdW-DF2 single point on a slab in our DFT code, with a search for lower electronic states, 3 runs (64 to 80 atoms): 125 to 620 s each on 16 vCPUs (AMD EPYC, Intel Xeon).", "r²SCAN+rVV10 single point on a slab in our DFT code, with a search for lower electronic states, 2 runs (64 to 80 atoms): 301 to 753 s each on 16 vCPUs (AMD EPYC, Intel Xeon).", "optB88-vdW single point on a slab in our DFT code, with a search for lower electronic states, 2 runs (64 to 80 atoms): 136 to 335 s each on 16 vCPUs (AMD EPYC, Intel Xeon).", "RPBE single point on a slab in our DFT code, with a search for lower electronic states, 2 runs (64 to 80 atoms): 103 to 180 s each on 16 vCPUs (AMD EPYC).", "searches for saddles and their ends with a learned potential, and not DFT (80 atoms): 24 s on one shared H100.", "rev-vdW-DF2 force constants of an adsorbate by finite differences in our DFT code, 3 runs (80 atoms): 616 to 2,100 s each on 16 vCPUs (AMD EPYC, Intel Xeon)."]}